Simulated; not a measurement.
{"formula": "Y2IrGa2", "space_group": "C2/m", "property": "electric field gradients and quadrupole couplings", "method": {"name": "r²SCAN", "program": "dft", "known_error": "These runs use's own PAW data, which differ from the ground state's."}, "notes": ["The gradients are for atoms at rest. Vzz is the tensor's principal value of largest size. A coupling is the size of eQVzz/h, for the isotope's tabulated quadrupole moment Q (Stone, IAEA, INDC(NDS)-0833, 2021). A site's number counts its element's sites in the structure's order.", "Spin–orbit coupling is left out, which can move the gradients at and beside Ir. In our tests it moved some heavy elements' by next to nothing, and Bi's in Bi₂Se₃ by over half."], "caution": "Some of these results are doubtful; see the notes after them.", "values": {"sites": {"Y1": {"Vzz_1e21_V_per_m2": -4.69, "asymmetry": 0.02}, "Y2": {"Vzz_1e21_V_per_m2": -2.49, "asymmetry": 0.05}, "Ir": {"Vzz_1e21_V_per_m2": -20.7, "asymmetry": 0.38, "Vzz_axis": "at 60° to its shortest bond (to Ga)", "isotope": "191Ir", "quadrupole_coupling_size_MHz": 408, "highest_NQR_line_MHz": 209}, "Ga1": {"Vzz_1e21_V_per_m2": -7.19, "asymmetry": 0.22, "isotope": "69Ga", "quadrupole_coupling_size_MHz": 29.7, "highest_NQR_line_MHz": 15.0}, "Ga2": {"Vzz_1e21_V_per_m2": 1.72, "asymmetry": 0.47, "isotope": "69Ga", "quadrupole_coupling_size_MHz": 7.12, "highest_NQR_line_MHz": 3.69}}}, "structure": {"cell": {"a": 10.854, "b": 4.243, "c": 10.328, "beta": 117.43}, "sites": [["Y", "4i", 0.0048, 0, 0.3293], ["Y", "4i", 0.1871, 0, 0.1192], ["Ir", "4i", 0.2755, 0, 0.647], ["Ga", "4i", 0.3543, 0, 0.445], ["Ga", "4i", 0.4819, 0, 0.1157]], "relaxed_in": "r²SCAN", "starting_structure": "a calculated one from the Alexandria database"}, "ground_state": {"method": "r²SCAN", "program": "dft", "energy_above_hull_meV_per_atom": 12, "magnetic_order": "none"}, "notes_on_the_results": {"notes": ["By Löwdin's projections in the DFT code, Ir's d orbitals hold 8.08 electrons, and dxy + dx²−y² − (dxz + dyz)/2 − dz² is 0.00, with z along the axis of Vzz. These counts move charge from anions to cations, so they compare only between sites with like neighbours, and to about 0.03 electron. A positive imbalance makes Vzz more positive, but uneven p orbitals, which aren't counted, often outweigh it.", "The gradient at Ir is less sure than the known error says.", "At Y1, Y2, Ga1 and Ga2, a coarser mesh of k-points may change the gradient by up to a quarter, or by 0.04 × 10²¹ V/m² where it is small."]}, "run_times": {"this_property": ["r²SCAN single point with electric field gradients (10 atoms, 2,304 k-points): 1.8 min on 16 vCPUs (Intel Xeon).", "r²SCAN single point with electric field gradients on a coarser k-mesh as a check (10 atoms, 960 k-points): 2.9 min on 4 vCPUs (Intel Xeon).", "r²SCAN single point (10 atoms, 480 k-points): 17 s on 16 vCPUs (AMD EPYC).", "Together these used 45 vCPU-minutes."]}}